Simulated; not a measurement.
{"formula": "InSiP3", "space_group": "Pnma", "property": "point defect", "of": {"defect": "In vacancy"}, "method": {"name": "r²SCAN supercell at one k-point, searched from several starting structures in PBEsol, corrected for its size, and set against HSE06's band edges", "program": "VASP 6.6.1, with our DFT code for the band edges and the permittivity, and pydefect 0.10.1 for the correction"}, "notes": ["Charges from +3 to −3 were calculated, in a supercell of 80 atoms whose images lie 12.2 Å apart. There, at one mean-value k-point, away from Γ, VASP relaxed 15 defect structures with PBEsol, and then, with r²SCAN, the best at each charge that the defect held. A relaxation stops, often at its first step in the second functional, once it is predicted to gain under 4 meV more in the first or 8 meV in the second, and that gain is counted. One that runs out of steps may have up to 50 meV left. The size correction (after Kumagai and Oba) uses a static permittivity of 19 to 27 by axis.", "Two or more of the vacancy's holes can bond the anions around it in many ways, and the search began from few of those. In our tests on cations' vacancies a wider one lowered some states by over 1 eV, and changed the stable charges of 25 of 38, mostly by adding a positive one low in the gap. So at the charges that hold that many holes the energy may be too high, and a stable charge or a level may be missing or wrong."], "caution": "The crystal's structure or ground state is in some doubt; see the notes after the results.", "structure": {"cell": {"a": 6.124, "b": 10.182, "c": 6.58}, "sites": [["In", "4a", 0, 0, 0], ["Si", "4c", 0.0005, 0.25, 0.4199], ["P", "4c", 0.1296, 0.25, 0.1011], ["P", "8d", 0.0968, 0.0665, 0.5927]], "relaxed_in": "r²SCAN", "starting_structure": "a calculated one from the Alexandria database"}, "values": {"host_band_gap_eV": 0.51, "stable_charges": [0, -1, -2, -3], "further_charges_may_be_stable": true, "transition_levels": [{"charges": "0/-1", "above_valence_band_eV": 0.02, "below_conduction_band_eV": 0.49, "kind": "shallow acceptor"}, {"charges": "-1/-2", "above_valence_band_eV": 0.06, "below_conduction_band_eV": 0.44, "kind": "shallow acceptor"}, {"charges": "-2/-3", "above_valence_band_eV": 0.14, "below_conduction_band_eV": 0.36, "kind": "shallow acceptor"}], "formation_energy_with_fermi_level_at_valence_band_top_eV": {"0": 1.75, "-1": 1.76, "-2": 1.82, "-3": 1.96}, "formation_energy_with_fermi_level_in_mid_gap_eV": 1.21, "growth_for_these_energies": {"favours_the_defect": "most", "chemical_potentials_from_elements_at_0_K_eV": {"In": -0.76}, "in_equilibrium_with": ["the phases into which the crystal would decompose, in its place", "elemental P", "solid InP from the Materials Project"]}, "opposite_growth": {"chemical_potentials_from_elements_at_0_K_eV": {"In": -0.65}, "in_equilibrium_with": ["the phases into which the crystal would decompose, in its place", "solid InP from the Materials Project", "solid SiP₂ from the Materials Project", "solid SiP from the Materials Project"], "adds_to_formation_energy_eV": 0.11}}, "ground_state": {"method": "r²SCAN", "program": "our DFT code", "energy_above_hull_meV_per_atom": 19, "magnetic_order": "none"}, "notes_on_the_results": {"notes": ["Aligned by the mean electrostatic potential, HSE06's valence-band top lies 0.19 eV below r²SCAN's, and its conduction-band bottom 0.14 eV above r²SCAN's, whose gap is 0.18 eV with the supercell's settings. Unless it is said below, a deep level stays put while those edges move, so its depth changes by that edge's shift.", "The level (0/−1) is shallow: no deeper state of its hole was found by a search that began in PBEsol, and a hydrogen-like model with a calculated band mass of 0.63 free-electron masses binds it by roughly 0.016 eV. The level (−1/−2) is shallow: no deeper state of its hole was found by a search that began in PBEsol, and a hydrogen-like model with a calculated band mass of 0.63 free-electron masses binds it by roughly 0.063 eV. The level (−2/−3) is shallow: no deeper state of its hole was found by a search that began in PBEsol, and a hydrogen-like model with a calculated band mass of 0.63 free-electron masses binds it by roughly 0.14 eV.", "At a charge of −3, its 6 nearest P (at first 2.63 to 2.83 Å away) move about 0.1 Å inwards.", "These energies put the crystal 19 meV per atom above its competing phases of other formulas, which is within the functional's error, so it is taken as level with them, which narrows the chemical potentials' range or fixes them.", "The remaining notes are on the crystal's structure and ground state.", "In r²SCAN, a gap as narrow as this crystal's is often half the real one, or less."], "on_the_method": {"known_error": "This sort of defect wasn't checked systematically, but donors' levels deeper than 0.1 eV were 0.4 eV from measured ones on average, and anion vacancies' 0.6 eV; formation energies were 0.5 eV off for Schottky and Frenkel pairs, nearly all in halides, and a like calculation of neutral oxygen vacancies was 0.8 eV off."}}, "run_times": {"this_property": ["Our DFT code, r²SCAN single point (20 atoms, 24 k-points): 14 s on 4 vCPUs (Intel Xeon).", "Our DFT code, HSE06 single point with band energies, 3 runs (20 atoms, 54 k-points): from 1.9 min (bands at 2 k-points) to 6.5 min (bands at 14 k-points) on 32 vCPUs (Intel Xeon), summing to 13 min.", "Our DFT code, r²SCAN single point with band energies (20 atoms, 75 k-points, bands at 4 k-points): 19 s on 4 vCPUs (Intel Xeon).", "Our DFT code, r²SCAN DFPT Γ-point phonons, permittivity and Born charges with their ground state (20 atoms, 90 k-points, 360-point k-mesh for the density and further k-points of its own for the field's response): 3.6 min on 16 vCPUs (Intel Xeon).", "pydefect, finite-size charge corrections, 16 runs: 2 to 3 s each on 4 vCPUs (AMD EPYC), summing to 33 s.", "Its runs, timed or not, include those on the perfect crystal, and any on an element, but not those behind its hull of competing phases."]}}